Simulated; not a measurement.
{"formula": "SrScZn2", "space_group": "P4/mmm", "property": "plasma frequency and Fermi velocity", "method": {"name": "r²SCAN", "program": "The DFT code and BoltzTraP2 26.3.1", "known_error": "In our tests on 28 metals, its plasma frequencies missed the measured ones by 13% in the median and were mostly too high, most of all in the magnets Fe and FeSn, at 1.7 and 2.6 times the measured."}, "notes": ["BoltzTraP2 interpolated the bands from 216 irreducible k-points. The sums over the Fermi surface are at 300 K, without spin–orbit coupling. The plasma frequency is Drude's, unscreened. All electrons are taken to have one mean free path λ, which isn't calculated. Correlations that make electrons heavier are left out."], "values": {"plasma_frequency_eV": 4.03, "rms_fermi_velocity_1e5_m_per_s": 4.33, "resistivity_times_mean_free_path_1e-16_ohm_m2": 14.3, "lowest_plasma_frequency_eV": 1.71, "highest_plasma_frequency_eV": 4.79, "resistivity_times_mean_free_path_along_best_axis_1e-16_ohm_m2": 10.4, "resistivity_times_mean_free_path_along_worst_axis_1e-16_ohm_m2": 60.5}, "structure": {"cell": {"a": 3.567, "c": 7.249}, "sites": [["Sr", "1a", 0, 0, 0], ["Sc", "1b", 0, 0, 0.5], ["Zn", "2h", 0.5, 0.5, 0.3086]], "relaxed_in": "r²SCAN", "starting_structure": "a calculated one from the Alexandria database"}, "ground_state": {"method": "r²SCAN", "program": "dft", "energy_above_hull_meV_per_atom": 75, "magnetic_order": "none"}, "notes_on_the_results": {"notes": ["The plasma frequency is 4.79 eV in the ab plane and 1.71 along c, with a root mean square of 4.03. On their own k-mesh, these sums have 0.76 states per eV and atom at the Fermi level.", "The resistivity times λ is 10.4 × 10⁻¹⁶ Ω m² in the ab plane and 60.5 along c, with a harmonic mean of 14.3."]}, "run_times": {"this_property": ["r²SCAN single point with band energies, 3 runs (4 atoms, 486 k-points): from 10 s (bands at 90 k-points) to 17 s (bands at 320 k-points) on 4 vCPUs (AMD EPYC), summing to 41 s.", "BoltzTraP2, band interpolation and Boltzmann transport, 2 runs (4 atoms, 5 bands): 5 s (90 irreducible k-points) and 7 s (216 irreducible k-points) on 4 vCPUs (Intel Xeon).", "Together these used 3.5 vCPU-minutes."]}}